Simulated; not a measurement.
{"formula": "Y2Co3Si", "space_group": "R-3m", "property": "Bader charges", "method": {"name": "r²SCAN, with Bader's analysis of the density", "program": "our DFT code", "known_error": "In our tests on over 100 crystals, our DFT code's and VASP's mean charges of an element differed by 0.01 e in the median, and by about 0.3 e at most, in perchlorates, where our DFT code's match a calculation with all the electrons."}, "notes": ["A Bader charge is not an oxidation state: in a salt it's usually smaller, and in an alloy it also counts how the atoms share the space.", "Our own script averages the atoms' charges, and gives any maximum of the density on a bond between two like atoms of a non-metal or metalloid to those atoms.", "Electrons between the atoms, as in an electride, count as an atom's unless the density has a maximum there.", "The remaining notes are on the crystal's structure and ground state.", "r²SCAN puts the magnetic metals Cr, Fe and Co too low in energy beside many of their compounds, so one that has been made can seem unstable, most of all where that element is among its competing phases.", "r²SCAN can give a metal moments that are too large, or that the real one lacks, and can choose the wrong order."], "caution": "The crystal's structure or ground state is in some doubt; see the notes after the results.", "structure": {"cell": {"a": 5.164, "c": 12.172}, "sites": [["Y", "6c", 0, 0, 0.3785], ["Co", "9d", 0.5, 0, 0.5], ["Si", "3a", 0, 0, 0]], "relaxed_in": "r²SCAN", "starting_structure": "a calculated one from the Materials Project"}, "values": {"mean_charges_e": {"Y": 1.48, "Co": -0.71, "Si": -0.82}, "mean_basin_volumes_Å3": {"Y": 14.3, "Co": 15.7, "Si": 18.0}}, "ground_state": {"method": "r²SCAN", "program": "our DFT code", "energy_above_hull_meV_per_atom": 119, "magnetic_order": "ferromagnetic", "kind_of_order_is_decided_in_this_method": false}, "notes_on_the_results": {"notes": ["The remaining notes are on the crystal's structure and ground state.", "Another structure of this formula, one built by analogy with a form of Sc₂Co₃Si, in space group P6_3/mmc, lies 31 meV per atom below the crystal.", "The magnetic order is undecided, since the lowest states are too close to rank with confidence."]}, "run_times": {"this_property": ["Our DFT code, r²SCAN single point with Bader charges (6 atoms, 1,024 k-points, spin-polarised): 90 s on 4 vCPUs (Intel Xeon)."]}}